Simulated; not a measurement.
{"material": "amorphous Sb₆₀Se₂₀Te₂₀", "family": "selector and phase-change alloys", "design": {"base": "Sb", "second": "Se", "second_percent": 20, "third": "Te", "third_percent": 20, "fourth": null, "fourth_percent": 0}, "nominal_atomic_percent": {"Sb": 60.0, "Se": 20.0, "Te": 20.0}, "method": "One cell of this glass, which learned potentials quenched from the melt and DFT then relaxed. One cell's values scatter about the glass's. The melts were cooled under a load, which was chosen to bring six trial glasses near their measured densities. So fast a quench leaves more disorder than a real glass has, and the composition may really crystallise or unmix. VASP then calculated the cells in r²SCAN+rVV10 at one k-point, without spin. A cell counts as relaxed if no force is over 0.15 eV/Å. A learned potential proposes how the ions follow a strain or a field, and directions in which it slides are pinned. That can leave one cell's modulus a fifth too high. The moduli are Voigt's averages, an upper bound. Neighbours are counted within 0.4 Å of the sum of their covalent radii but not across four-membered rings, and their means are over the atoms. The mean bond length averages each kind of bond's median. The formation energy is from the elements' crystals and molecules, whose runs had their own cutoff and k-meshes, with no correction. The electrons' responses are plain r²SCAN's. The spectrum is of independent electrons on a finer mesh, with the empty bands raised by HSE06's shift. Tauc's line is fitted where α is 100,000 to 400,000 per cm. The index is at 1550 nm, from that spectrum alone. The index leaves out the defects' absorption, below the Tauc gap or under 0.25 eV in r²SCAN. A nearly gapless cell's index can be a fifth from the others'.", "check_against_measurements": {"summary": "Against measurements on chalcogenide films and glasses, this method's mean error, and its root-mean-square error in a change, were: density 3% low and 4% (32 cases, and 1 with no value); Young's modulus 14% low and 20% (32 cases); index 7% high and 11% (18 cases); dielectric constant κ 4% high and 24% (8 cases, and 2 with no value); Tauc gap 22% low and 29% (27 cases). Over amorphous materials of all sorts, they were 1% high and 2% for 50 bond lengths, and 1% high and 13% for 53 coordination numbers. Between like materials the Tauc gap did no better than predicting no change. There were too few cases to judge dielectric constant κ. No formation energy or thermal conductivity was compared.", "properties": {"density": {"bar": "met", "least_change_taken_as_resolved": "10%"}, "Young's modulus": {"bar": "missed, with an error in a change of 20%, against a bar of 13% and 44% for predicting no change", "least_change_taken_as_resolved": "22%"}, "refractive index": {"bar": "missed, with an error in a change of 11%, against a bar of 3.5% and 22% for predicting no change", "least_change_taken_as_resolved": "13%"}, "mean bond length": {"bar": "missed, with an error in a change of 2.7% among films, against a bar of 2% and 22% for predicting no change", "least_change_taken_as_resolved": "4%"}, "mean coordination number": {"bar": "missed, with an error in a change of 13% (15% among films), against a bar of 10% and 69% for predicting no change", "least_change_taken_as_resolved": "17%"}}, "failed": {"Tauc gap, between like materials": "an error in a change of 29%, against a bar of 9% and 24% for predicting no change"}}, "atoms_in_the_cell": {"Sb": 60, "Se": 20, "Te": 20}, "density_g_per_cm3": 5.859, "youngs_modulus_gpa": 24.133, "mean_coordination": 2.66, "mean_bond_length_angstrom": 2.821, "formation_energy_ev_per_atom": -0.018, "refractive_index": 5.307, "tauc_gap_ev": 0.488, "bulk_modulus_gpa": 18.504, "shear_modulus_gpa": 9.408, "hse06_gap_between_levels_at_gamma_ev": 0.749, "failures": ["It gave no response to a field. The electrons didn't reach self-consistency."], "structure_from_the_learned_potential": {"cubic_cell_side_angstrom": 14.585, "positions_angstrom": {"Sb": [[10.67, 11.332, 11.492], [12.013, 8.613, 9.023], [13.911, 5.557, 13.023], [3.191, 13.057, 2.602], [11.233, 12.641, 4.316], [2.493, 5.086, 0.933], [3.792, 6.725, 7.629], [0.487, 3.258, 8.121], [9.427, 3.394, 4.664], [4.837, 4.43, 11.771], [11.946, 6.499, 5.69], [12.77, 3.993, 0.588], [7.063, 7.684, 5.144], [10.315, 5.488, 12.139], [9.022, 0.961, 11.305], [4.163, 9.551, 9.819], [4.072, 1.211, 8.858], [10.123, 8.513, 11.203], [13.336, 13.223, 12.112], [12.378, 5.762, 9.582], [12.361, 12.135, 8.11], [8.022, 8.966, 9.216], [6.268, 0.564, 4.477], [1.674, 3.888, 13.061], [7.684, 13.979, 13.454], [11.055, 2.779, 13.109], [1.543, 6.896, 5.781], [3.508, 2.821, 2.463], [7.398, 0.234, 8.99], [5.651, 11.811, 13.488], [9.745, 12.19, 6.831], [0.81, 0.659, 11.715], [13.569, 0.041, 7.164], [10.926, 6.293, 1.453], [13.241, 9.504, 3.084], [9.775, 12.14, 14.107], [0.035, 3.981, 3.277], [0.426, 11.278, 10.08], [10.848, 9.181, 0.955], [11.788, 14.187, 14.376], [6.089, 9.307, 12.105], [5.326, 5.85, 3.601], [4.064, 11.122, 4.619], [11.619, 1.684, 8.708], [13.744, 10.424, 6.121], [3.875, 13.038, 11.527], [10.788, 1.995, 2.505], [3.162, 10.733, 0.906], [5.138, 4.628, 6.19], [2.791, 12.595, 6.751], [8.306, 4.383, 10.318], [13.059, 9.427, 13.231], [3.942, 7.962, 13.624], [9.621, 6.157, 3.993], [0.482, 11.669, 13.969], [5.672, 14.235, 1.759], [7.347, 11.256, 2.08], [1.631, 9.778, 3.331], [8.572, 6.053, 14.373], [1.036, 1.301, 2.732]], "Se": [[8.582, 8.71, 14.097], [14.055, 8.768, 10.882], [7.494, 5.709, 6.796], [13.421, 6.96, 3.447], [10.714, 4.903, 7.871], [5.098, 8.75, 6.631], [4.682, 1.671, 0.455], [11.218, 14.223, 10.322], [6.332, 2.539, 8.381], [12.216, 0.436, 4.971], [2.307, 13.878, 13.544], [1.522, 13.929, 9.551], [13.572, 2.75, 10.341], [4.849, 0.897, 11.365], [7.248, 3.057, 12.284], [6.347, 6.129, 10.496], [0.203, 5.814, 8.433], [2.837, 3.481, 9.286], [2.749, 7.347, 3.463], [2.426, 10.447, 11.658]], "Te": [[2.688, 6.497, 11.515], [0.533, 12.501, 4.77], [13.451, 12.661, 1.52], [9.3, 14.131, 2.839], [8.962, 2.693, 0.442], [12.698, 3.756, 5.404], [5.436, 9.208, 2.089], [9.712, 8.947, 6.925], [8.228, 11.682, 10.048], [6.754, 12.134, 4.857], [9.311, 0.492, 6.946], [6.95, 3.38, 3.248], [2.005, 4.123, 5.374], [3.556, 0.681, 5.476], [0.155, 7.679, 0.099], [1.562, 9.873, 7.807], [9.562, 9.902, 3.376], [0.081, 1.781, 0.101], [5.212, 5.498, 14.52], [5.152, 11.983, 8.763]]}}, "structure_relaxed_by_dft": {"cubic_cell_side_angstrom": 14.8, "positions_angstrom": {"Sb": [[10.509, 11.572, 11.502], [12.112, 8.8, 9.191], [14.622, 5.324, 13.041], [3.194, 13.214, 2.716], [11.362, 13.072, 4.521], [2.632, 4.922, 0.994], [4.094, 6.741, 7.547], [0.447, 3.483, 8.359], [9.574, 3.547, 4.458], [4.839, 4.771, 11.768], [12.293, 6.617, 5.653], [13.164, 3.961, 0.394], [7.391, 7.702, 5.193], [10.585, 5.477, 12.339], [8.891, 0.961, 11.516], [4.184, 9.686, 9.954], [3.965, 1.435, 9.062], [10.163, 8.718, 11.293], [13.392, 12.686, 12.562], [12.565, 5.944, 9.656], [12.369, 12.84, 8.535], [8.114, 9.213, 9.256], [6.216, 0.581, 4.648], [1.947, 3.356, 13.468], [7.55, 14.16, 13.62], [11.434, 2.826, 13.138], [1.768, 6.983, 5.796], [3.711, 2.744, 2.605], [7.311, 0.289, 9.141], [5.539, 12.064, 13.542], [9.846, 12.698, 7.054], [0.339, 0.143, 11.941], [13.635, 0.382, 7.348], [11.331, 6.405, 1.341], [13.789, 9.721, 3.543], [9.609, 12.241, 14.178], [0.152, 4.127, 3.354], [0.339, 11.245, 10.243], [10.748, 9.28, 0.838], [11.827, 14.078, 14.576], [6.044, 9.508, 12.238], [5.673, 6.002, 3.503], [4.191, 11.364, 4.716], [11.651, 1.97, 9.072], [13.85, 10.712, 6.342], [3.739, 13.305, 11.572], [11.059, 2.058, 2.421], [3.403, 10.885, 0.963], [5.38, 4.638, 6.023], [2.789, 12.742, 6.875], [8.528, 4.404, 10.515], [13.484, 9.126, 13.674], [3.682, 8.252, 13.579], [10.008, 6.312, 3.878], [0.306, 11.442, 14.522], [5.714, 14.35, 1.935], [7.611, 11.64, 2.114], [1.924, 9.897, 3.366], [8.865, 5.816, 14.682], [1.112, 1.402, 2.878]], "Se": [[8.578, 8.499, 14.479], [14.21, 8.767, 11.174], [7.701, 5.651, 6.786], [13.823, 7.145, 3.446], [10.987, 5.028, 7.864], [5.41, 8.771, 6.63], [4.693, 1.514, 0.549], [11.565, 14.471, 10.469], [6.264, 2.635, 8.584], [12.184, 0.678, 5.208], [2.18, 14.035, 13.596], [1.274, 13.994, 9.701], [13.788, 2.997, 10.509], [4.801, 0.924, 11.489], [7.367, 2.961, 12.352], [6.716, 6.307, 10.807], [0.16, 6.054, 8.442], [2.834, 3.741, 9.522], [2.884, 7.496, 3.434], [2.445, 10.591, 11.785]], "Te": [[2.764, 6.71, 11.369], [0.233, 12.979, 5.241], [13.342, 12.594, 1.664], [9.439, 14.508, 2.961], [9.314, 2.54, 0.244], [12.962, 3.875, 5.375], [5.759, 9.542, 2.101], [9.948, 9.182, 7.102], [7.992, 11.941, 10.2], [6.859, 12.628, 5.146], [9.35, 0.725, 7.218], [7.276, 3.731, 2.78], [2.133, 4.204, 5.423], [3.501, 0.544, 5.633], [0.528, 7.333, 0.135], [1.397, 9.91, 7.894], [9.681, 10.128, 3.378], [0.173, 1.632, 0.169], [5.095, 5.841, 14.564], [5.086, 12.098, 8.785]]}}, "run_times": ["melt and quench on a learned NEP in LAMMPS, and an anneal on PET-MAD-S 1.6, 6 runs (100 atoms): 727 to 1,732 s each on 4 vCPUs (AMD EPYC, Intel Xeon).", "r²SCAN+rVV10 relaxation in VASP, 6 runs (100 atoms): 741 to 1,430 s each on 16 vCPUs (AMD EPYC, Intel Xeon).", "r²SCAN response to a field in VASP (100 atoms): 2,835 s on 16 vCPUs (Intel Xeon).", "r²SCAN+rVV10 force constants in VASP (100 atoms): 581 s on 16 vCPUs (AMD EPYC).", "r²SCAN+rVV10 elastic constants in VASP, 6 runs (100 atoms): 1,071 to 1,550 s each on 16 vCPUs (AMD EPYC, Intel Xeon).", "HSE06 levels in VASP, 4 runs (100 atoms): 186 to 227 s each on 16 vCPUs (AMD EPYC).", "r²SCAN optical spectrum in VASP, 4 runs (100 atoms): 560 to 883 s each on 16 vCPUs (AMD EPYC, Intel Xeon).", "r²SCAN response to a field in VASP, with no result, 3 runs: 5,016 to 10,720 s each on 16 vCPUs (AMD EPYC, Intel Xeon)."]}